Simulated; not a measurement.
{"material": "amorphous Al₅₃P₂₆Na₂₁ oxide", "family": "silicate glasses and oxynitrides", "design": {"base": "Al", "second": "Na", "second_percent": 21, "third": "P", "third_percent": 26, "fourth": null, "fourth_percent": 0, "nitrogen": 0}, "nominal_atomic_percent": {"Al": 20.78, "Na": 8.24, "O": 60.78, "P": 10.2}, "method": "One cell of this glass, which learned potentials quenched from the melt and DFT then relaxed. One cell's values scatter about the glass's. Springs kept the hot anions from pairing. So fast a quench leaves more disorder than a real glass has, and the composition may really crystallise or unmix. VASP then calculated the cells in r²SCAN+rVV10 at one k-point, without spin. A cell counts as relaxed if no force is over 0.15 eV/Å. A learned potential proposes how the ions follow a strain or a field, and directions in which it slides are pinned. That can leave one cell's modulus a fifth too high. The moduli are Voigt's averages, an upper bound. Neighbours are counted within 1.32 times the cation's usual distance to its three nearest anions, and their means are over the cations. The mean bond length averages each kind of bond's median. The formation energy is from the elements' crystals and molecules, whose runs had their own cutoff and k-meshes, with no correction. The electrons' responses are plain r²SCAN's. The spectrum is of independent electrons on a finer mesh, with the empty bands raised by HSE06's shift. Tauc's line is fitted where α is 30,000 to 200,000 per cm, and no gap is given where it ends well below the cells' lowest transitions. The index is at 633 nm, from ε∞ in a finite field, with that spectrum's dispersion.", "check_against_measurements": {"summary": "Against measurements on dense films and bulk glasses of oxides and oxynitrides, this method's mean error, and its root-mean-square error in a change, were: density 1% low and 5% (45 cases); Young's modulus 18% low and 21% (29 cases); index 1% high and 3% (34 cases); dielectric constant κ 3% low and 37% (76 cases); Tauc gap 13% low and 23% (31 cases, and 1 with no value). Over amorphous materials of all sorts, they were 1% high and 2% for 50 bond lengths, and 1% high and 13% for 53 coordination numbers. No formation energy or thermal conductivity was compared.", "properties": {"density": {"bar": "met", "least_change_taken_as_resolved": "12%"}, "Young's modulus": {"bar": "missed, with an error in a change of 21% (23% among films), against a bar of 11% and 64% for predicting no change", "least_change_taken_as_resolved": "26%"}, "refractive index": {"bar": "missed, with an error in a change of 4.1% among films, against a bar of 3.5% and 19% for predicting no change", "least_change_taken_as_resolved": "7%"}, "dielectric constant κ": {"bar": "missed, with an error in a change of 37% (45% among films), against a bar of 15% and 90% for predicting no change", "least_change_taken_as_resolved": "45%"}, "Tauc gap": {"bar": "missed, with an error in a change of 23%, against a bar of 9% and 39% for predicting no change", "least_change_taken_as_resolved": "26%"}, "mean bond length": {"bar": "missed, with an error in a change of 2.7% among films, against a bar of 2% and 22% for predicting no change", "least_change_taken_as_resolved": "4%"}, "mean coordination number": {"bar": "missed, with an error in a change of 13% (15% among films), against a bar of 10% and 69% for predicting no change", "least_change_taken_as_resolved": "17%"}}}, "atoms_in_the_cell": {"Al": 22, "Na": 8, "O": 62, "P": 10}, "density_g_per_cm3": 2.636, "youngs_modulus_gpa": 71.39, "mean_coordination": 4.65, "mean_bond_length_angstrom": 1.921, "formation_energy_ev_per_atom": -2.889, "static_dielectric_constant": 6.395, "refractive_index": 1.537, "tauc_gap_ev": 6.133, "bulk_modulus_gpa": 47.508, "shear_modulus_gpa": 28.566, "electronic_dielectric_constant": 2.332, "hse06_gap_between_levels_at_gamma_ev": 5.707, "failures": [], "structure_from_the_learned_potential": {"cubic_cell_side_angstrom": 10.93, "positions_angstrom": {"Al": [[2.066, 7.341, 0.411], [7.643, 10.741, 7.835], [2.639, 3.931, 0.829], [4.189, 9.291, 5.922], [5.153, 8.798, 2.884], [9.507, 3.449, 5.251], [7.076, 9.974, 4.259], [4.566, 6.316, 0.994], [4.597, 0.205, 8.548], [5.733, 5.97, 3.761], [7.119, 2.1, 9.214], [3.606, 9.518, 0.427], [2.538, 4.406, 7.143], [10.907, 8.576, 2.433], [6.827, 1.993, 3.41], [8.439, 4.664, 2.674], [9.769, 2.517, 8.252], [8.334, 2.852, 0.659], [10.692, 9.193, 7.875], [0.471, 10.161, 0.029], [8.133, 7.551, 2.564], [9.068, 5.089, 10.178]], "Na": [[7.372, 5.057, 7.681], [9.879, 6.667, 5.295], [5.024, 8.066, 8.992], [3.917, 0.658, 3.81], [0.357, 5.292, 2.407], [1.719, 0.756, 8.75], [5.197, 1.009, 0.598], [8.141, 10.537, 1.011]], "O": [[5.131, 4.322, 3.87], [3.337, 4.166, 8.679], [7.356, 5.999, 3.07], [4.784, 7.048, 2.715], [1.227, 5.461, 7.594], [3.858, 7.785, 0.259], [8.951, 9.43, 7.511], [8.384, 7.436, 0.842], [9.873, 1.976, 0.771], [4.343, 9.994, 1.94], [5.724, 6.483, 5.402], [3.656, 5.287, 6.146], [6.288, 0.521, 8.702], [10.636, 5.483, 9.56], [10.913, 2.445, 4.836], [5.231, 2.239, 2.507], [4.118, 10.454, 10.041], [8.105, 8.924, 5.225], [6.131, 6.556, 0.203], [6.786, 2.711, 7.209], [2.855, 5.636, 0.722], [10.794, 7.441, 7.926], [4.006, 10.45, 7.122], [0.529, 9.73, 3.818], [1.999, 2.938, 6.271], [7.735, 3.096, 2.38], [3.967, 7.714, 6.632], [5.377, 6.07, 7.859], [9.687, 7.631, 3.259], [3.11, 3.497, 2.509], [8.234, 7.021, 6.812], [10.278, 9.704, 1.25], [1.033, 7.314, 1.828], [7.015, 8.688, 10.075], [0.635, 9.565, 6.348], [9.547, 3.704, 6.955], [5.622, 3.229, 9.419], [8.508, 3.504, 9.572], [5.098, 4.569, 1.44], [5.725, 1.85, 4.975], [0.965, 3.418, 0.789], [1.113, 0.94, 0.206], [6.935, 8.788, 2.82], [0.145, 2.556, 9.523], [3.549, 2.832, 10.746], [1.632, 0.669, 5.238], [7.344, 0.382, 3.222], [8.998, 4.63, 0.959], [7.378, 0.447, 6.133], [6.651, 9.093, 7.278], [1.894, 9.235, 0.365], [2.725, 9.463, 4.881], [0.176, 10.075, 9.249], [3.767, 1.778, 8.512], [9.58, 4.657, 3.995], [0.163, 1.458, 7.161], [8.029, 6.367, 9.606], [7.95, 2.584, 4.948], [1.643, 6.998, 9.611], [7.229, 1.69, 0.034], [8.629, 1.184, 8.474], [5.31, 9.54, 4.554]], "P": [[6.9, 1.914, 5.95], [4.7, 6.354, 6.565], [7.351, 7.338, 10.624], [1.32, 10.0, 5.066], [0.624, 6.35, 8.693], [0.899, 1.925, 5.926], [4.64, 3.657, 2.581], [4.13, 3.03, 9.32], [7.915, 8.456, 6.684], [0.278, 2.217, 0.088]]}}, "structure_relaxed_by_dft": {"cubic_cell_side_angstrom": 10.941, "positions_angstrom": {"Al": [[2.067, 7.344, 0.409], [7.653, 10.754, 7.841], [2.638, 3.933, 0.836], [4.177, 9.304, 5.93], [5.148, 8.804, 2.895], [9.513, 3.451, 5.252], [7.071, 9.986, 4.275], [4.567, 6.32, 1.001], [4.608, 0.196, 8.564], [5.75, 5.974, 3.759], [7.127, 2.102, 9.218], [3.609, 9.519, 0.428], [2.547, 4.407, 7.141], [10.913, 8.595, 2.443], [6.839, 2.002, 3.406], [8.46, 4.67, 2.667], [9.792, 2.509, 8.255], [8.333, 2.859, 0.649], [10.705, 9.208, 7.873], [0.472, 10.168, 0.023], [8.135, 7.566, 2.575], [9.073, 5.089, 10.179]], "Na": [[7.361, 5.066, 7.696], [9.869, 6.666, 5.29], [5.031, 8.072, 8.992], [3.946, 0.659, 3.824], [0.379, 5.314, 2.428], [1.724, 0.744, 8.765], [5.216, 0.983, 0.617], [8.169, 10.566, 1.004]], "O": [[5.145, 4.324, 3.866], [3.356, 4.157, 8.668], [7.374, 6.004, 3.074], [4.789, 7.051, 2.726], [1.239, 5.461, 7.602], [3.859, 7.787, 0.266], [8.963, 9.44, 7.509], [8.37, 7.445, 0.854], [9.875, 1.989, 0.768], [4.334, 9.997, 1.95], [5.737, 6.47, 5.404], [3.656, 5.294, 6.14], [6.296, 0.528, 8.7], [10.621, 5.492, 9.528], [10.913, 2.439, 4.847], [5.246, 2.246, 2.502], [4.145, 10.456, 10.062], [8.096, 8.929, 5.236], [6.126, 6.561, 0.203], [6.789, 2.715, 7.211], [2.854, 5.641, 0.742], [10.832, 7.459, 7.927], [3.994, 10.441, 7.152], [0.526, 9.746, 3.825], [1.997, 2.95, 6.261], [7.744, 3.104, 2.377], [3.971, 7.715, 6.603], [5.369, 6.084, 7.857], [9.69, 7.651, 3.264], [3.127, 3.496, 2.509], [8.246, 7.032, 6.824], [10.293, 9.716, 1.25], [1.031, 7.336, 1.828], [7.019, 8.682, 10.081], [0.624, 9.591, 6.351], [9.561, 3.692, 6.96], [5.627, 3.221, 9.425], [8.506, 3.5, 9.588], [5.109, 4.576, 1.439], [5.73, 1.862, 4.979], [0.969, 3.411, 0.787], [1.101, 0.939, 0.209], [6.928, 8.791, 2.842], [0.137, 2.556, 9.537], [3.553, 2.85, 10.752], [1.623, 0.676, 5.242], [7.343, 0.381, 3.233], [9.01, 4.638, 0.953], [7.374, 0.449, 6.137], [6.663, 9.101, 7.292], [1.899, 9.241, 0.332], [2.715, 9.481, 4.898], [0.169, 10.087, 9.256], [3.773, 1.765, 8.539], [9.595, 4.658, 3.995], [0.18, 1.464, 7.176], [8.025, 6.365, 9.628], [7.955, 2.589, 4.953], [1.638, 6.974, 9.63], [7.236, 1.684, 0.029], [8.638, 1.189, 8.47], [5.303, 9.555, 4.567]], "P": [[6.905, 1.919, 5.953], [4.702, 6.357, 6.558], [7.348, 7.336, 10.64], [1.311, 10.021, 5.072], [0.627, 6.351, 8.692], [0.899, 1.933, 5.933], [4.656, 3.661, 2.576], [4.137, 3.027, 9.327], [7.924, 8.465, 6.696], [0.272, 2.218, 0.09]]}}, "run_times": ["melt and quench on the learned potential PET-MAD-S 1.6 (with VASP's single points, to correct its pressure), 6 runs (97 to 102 atoms): 4,701 to 6,848 s each on 4 vCPUs (AMD EPYC, Intel Xeon).", "r²SCAN+rVV10 relaxation in VASP, 6 runs (97 to 102 atoms): 323 to 769 s each on 16 vCPUs (AMD EPYC, Intel Xeon).", "r²SCAN response to a field in VASP, 4 runs (97 to 102 atoms): 477 to 1,477 s each on 16 vCPUs (AMD EPYC, Intel Xeon).", "r²SCAN+rVV10 force constants in VASP, 4 runs (97 to 102 atoms): 817 to 1,182 s each on 16 vCPUs (AMD EPYC, Intel Xeon).", "r²SCAN+rVV10 elastic constants in VASP, 6 runs (97 to 102 atoms): 1,351 to 2,284 s each on 16 vCPUs (AMD EPYC, Intel Xeon).", "HSE06 levels in VASP, 4 runs (97 to 102 atoms): 92 to 124 s each on 16 vCPUs (AMD EPYC, Intel Xeon).", "r²SCAN optical spectrum in VASP, 4 runs (97 to 102 atoms): 557 to 650 s each on 16 vCPUs (AMD EPYC)."]}